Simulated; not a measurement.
{"formula": "PbBi2S4", "space_group": "Pnma", "property": "relaxed structure and ground state", "method": {"name": "HSEsol", "program": "dft", "in_general": "The crystal is relaxed with density functional theory in a plane-wave PAW code, using HSEsol, a hybrid of PBEsol with a quarter of exact exchange at short range, with spin. DFT starts from a learned potential's guess (PET-MAD or PET-OMat) where that lies near the starting structure, and from the starting structure too where the guess goes far. A few collinear magnetic orders are tried wherever a moment survives, and the relaxation keeps the starting symmetry unless such an order lowers it. All this is at 0 K, for perfectly ordered crystals, without zero-point energy, spin–orbit coupling, a Hubbard U or long-range dispersion forces. Here r²SCAN relaxes each crystal first and searches its magnetic orders. HSEsol then relaxes it again on a coarser k-mesh, and its energy is corrected to the usual mesh by the change that r²SCAN shows between the two. In HSE06, where we tested it, that leaves an error of about 2 meV per atom in an insulator, and up to 20 in a metal. Where both functionals give a crystal no moments and a gap of over 0.15 eV, and r²SCAN shows that the coarser mesh displaces its structure, that is corrected in the same way.", "caveats": ["Spin–orbit coupling, which is left out, may narrow or close this gap. In our tests on 266 insulators with bismuth, pooled over methods from PBE and r²SCAN to hybrids and G₀W₀, it took 0.45 eV off the gap in the median, and up to 1.7.", "HSEsol keeps HSE06's screening length, which HSE06's authors chose partly by its agreement with 13 solids' measured band gaps, and this crystal may have been among them."]}, "values": {"volume_Å3_per_atom": 24.39, "density_g_per_cm3": 7.33, "formation_energy_eV_per_atom": -0.432, "band_gap_eV": 1.44, "least_direct_gap_eV": 1.55, "magnetic_order": "none"}, "structure": {"cell": {"a": 11.727, "b": 4.03, "c": 14.453}, "sites": [["Pb", "4c", 0.2425, 0.25, 0.1528], ["Bi", "4c", 0.0705, 0.25, 0.8921], ["Bi", "4c", 0.0943, 0.25, 0.3974], ["S", "4c", 0.0148, 0.25, 0.214], ["S", "4c", 0.058, 0.25, 0.5902], ["S", "4c", 0.2653, 0.25, 0.7999], ["S", "4c", 0.3422, 0.25, 0.5143]], "relaxed_in": "HSEsol", "starting_structure": "a measured one from the Crystallography Open Database", "before_relaxation": {"space_group": "Pnma", "cell": {"a": 11.802, "b": 4.076, "c": 14.569}, "sites": [["Pb", "4c", 0.2467, 0.25, 0.1526], ["Bi", "4c", 0.0681, 0.25, 0.8906], ["Bi", "4c", 0.1019, 0.25, 0.4053], ["S", "4c", 0.0174, 0.25, 0.2117], ["S", "4c", 0.0532, 0.25, 0.5931], ["S", "4c", 0.2587, 0.25, 0.7972], ["S", "4c", 0.3356, 0.25, 0.5161]]}}, "measured": ["Measured at an unlisted temperature: a = 11.802 Å, b = 4.076 Å and c = 14.569 Å (Olsen et al., Physics and Chemistry of Minerals, 2007; COD 9010916). The relaxed volume is 2.5% smaller. In the measured cell, the relaxed fractional coordinates put every atom within 0.15 Å of its measured place."], "notes_on_the_results": {"notes": ["Relaxed PbBi₂S₄: space group Pnma, 28 atoms in the primitive cell, 24.39 Å³ per atom, 7.33 g/cm³", "Neighbours: Pb has 7 S at 2.81 to 3.22 Å [1 more S at 3.73 Å]. Bi1 has 6 S at 2.65 to 3.00 Å [BiS₆ octahedron, uneven bonds, angles 86 to 95°]. Bi2 has 7 S (6 at 2.70 to 2.96 and 1 at 3.36 Å). S1 has 3 Bi (2 at 2.72 and 1 at 2.81 Å) and 1 Pb at 2.81 Å. S2 has 3 Bi (2 at 2.70 and 1 at 2.82 Å) and 2 Pb at 3.22 Å. S3 has 3 Bi (1 at 2.65 and 2 at 2.96 Å) and 2 Pb at 2.93 Å. S4 has 4 Bi (2 at 2.87, 1 at 3.00 and 1 at 3.36 Å) and 2 Pb at 3.01 Å. The shortest Pb–Bi distance is 3.94 Å.", "DFT ends in this structure both from the starting structure and from a learned potential's guess. Those two relaxations were in r²SCAN, from whose result HSEsol went on.", "Formation energy: −0.432 eV per atom, from fcc Pb (space group Fm-3m), rhombohedral Bi (space group R-3m) and orthorhombic S₈ (space group Fddd).", "Magnetism: no moments.", "r²SCAN had relaxed the crystal to 26.08 Å³ per atom.", "Band gap (HSEsol): 1.44 eV, indirect, from a point near k = (0, 0.48, 0) to a point near k = (0.39, 0, 0). The least direct gap is 1.55 eV, at a point near k = (0.39, 0, 0). Spin–orbit coupling, which is left out, may narrow or close this gap. In our tests on 266 insulators with bismuth, pooled over methods from PBE and r²SCAN to hybrids and G₀W₀, it took 0.45 eV off the gap in the median, and up to 1.7. On this structure r²SCAN's gap is 1.25 eV, and its least direct gap is 1.37 eV. Here k is in the reciprocal axes of the conventional cell."]}, "run_times": {"this_calculation": ["The learned potential PET-MAD, first guess at the structure, which DFT may not use (28 atoms): 10 s on 4 vCPUs (AMD EPYC).", "r²SCAN single point, 3 runs (28 atoms): from 18 s (10 k-points) to 98 s (12 k-points, spin-polarised) on 4 vCPUs (Intel Xeon), summing to 3.5 min.", "r²SCAN single point, 2 runs (28 atoms): 10 s (64 k-points) and 12 s (81 k-points) on 16 vCPUs (AMD EPYC).", "r²SCAN relaxation, 2 runs (28 atoms, 12 k-points): 20 s (9 steps) and 36 s (11 steps) on 16 vCPUs (AMD EPYC).", "HSEsol relaxation (28 atoms, 10 k-points, 14 steps): 14 min on 32 vCPUs (AMD EPYC).", "r²SCAN single point with band energies, 3 runs (28 atoms, 12 k-points): from 11 s (bands at 23 k-points) to 13 s (bands at 21 k-points) on 16 vCPUs (AMD EPYC), summing to 37 s.", "HSEsol single point with band energies (28 atoms, 12 k-points, bands at 6 k-points): 4.7 min on 32 vCPUs (Intel Xeon).", "Together these used 11 vCPU-hours."]}}